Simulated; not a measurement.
{"formula": "GaSb", "space_group": "F-43m", "property": "second-order optical susceptibility", "method": {"name": "r²SCAN perturbation theory to third order, for the electrons at low frequency with the ions held, on the structure from r²SCAN+rVV10", "program": "The DFT code, with our own scripts for the figures over directions", "known_error": "The error of these figures isn't known, since our tests against measurement counted no such run."}, "notes": ["The response has local fields but no excitons, and keeps r²SCAN's own gap, which is about 0.5 eV on its k-mesh, though a mesh can miss the band edges.", "A direction in square brackets is a lattice vector's.", "If spin–orbit coupling, which this response leaves out, makes the real gap narrower than r²SCAN's is without it, the electrons' response is probably larger, and if it closes or inverts the gap these values don't hold.", "The remaining notes are on the crystal's structure and ground state.", "Without spin–orbit coupling, a narrow gap in r²SCAN+rVV10 of a compound of Sb, Te, Hg or Tl can be too wide as well as too narrow.", "With spin–orbit coupling a gap in r²SCAN+rVV10 is usually too narrow, so it needn't be nearer the real one than the gap without."], "caution": "Some of these results are doubtful; see the notes after them.", "values": {"powder_d_pm_per_V": null, "largest_d_with_pump_and_harmonic_polarised_alike_pm_per_V": null}, "structure": {"cell": {"a": 6.104}, "sites": [["Ga", "4a", 0, 0, 0], ["Sb", "4c", 0.25, 0.25, 0.25]], "relaxed_in": "r²SCAN+rVV10", "starting_structure": "a calculated one from the Materials Project"}, "ground_state": {"method": "r²SCAN+rVV10", "program": "dft", "energy_above_hull_meV_per_atom": 0, "magnetic_order": "none"}, "notes_on_the_results": {"notes": ["This run failed a check, so its figures are only in these notes, as calculated, and aren't given as values. In r²SCAN+rVV10 the least direct gap is only 0.51 eV, which is too small for us to rely on a response of third order.", "d = χ⁽²⁾/2 in pm/V, with x, y and z along a, b and c: d₁₄ = +348, and symmetry gives the rest.", "Kurtz and Perry's root mean square over orientations, as for a powder, is 294 pm/V. With the pump and its harmonic polarised alike, d reaches 402 pm/V, along [111].", "The electrons' refractive index at low frequency is 3.895. Miller's ratio, the powder's d over the cube of the mean susceptibility of 14.2, is 0.103 pm/V. The run bounds its own numerical error at 0.32 pm/V in an entry of d."]}, "run_times": {"this_property": ["r²SCAN DFPT Raman tensors and χ⁽²⁾ with their ground state (2 atoms, 6×6×6 k-mesh, 8×8×8 k-mesh for the field's response in a reduced basis): 3.3 min on 16 vCPUs (Intel Xeon)."]}}